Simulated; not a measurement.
{"formula": "NpMo6Se8", "space_group": "R-3", "property": "altermagnetism and spin splitting", "method": {"name": "r²SCAN", "program": "dft", "known_error": "Its classing of a given order agreed with a second analysis for all 137 antiferromagnets in our tests, so it is as sure as the calculated order and structure."}, "notes": ["These values belong to the calculated collinear order, which may well not be the real one, and another order would have others.", "The values leave out spin–orbit coupling.", "The remaining notes are on the crystal's structure and ground state.", "A partly filled 5f shell has several states in r²SCAN, and a calculation can end in one that is up to 0.1 eV per atom above the lowest, with another gap and another ranking of the magnetic orders. In our tests, r²SCAN's volumes for metals with moments on uranium, plutonium or americium ran from 6% too small to 15% too large.", "The moments on neptunium are the spins alone, without the orbital moment, which opposes the spin and is usually as large or larger. The real moments on neptunium, and their order, may be quite different, and in many such metals they vanish.", "r²SCAN can give a metal moments that are too large, or that the real one lacks, and can choose the wrong order."], "caution": "The crystal's structure or ground state is in some doubt; see the notes after the results.", "values": {"is_altermagnet": false, "largest_spin_moment_within_a_sphere_μB": 3.74}, "structure": {"cell": {"a": 9.524, "c": 11.966}, "sites": [["Np", "3a", 0, 0, 0], ["Mo", "18f", 0.016, 0.1686, 0.4075], ["Se", "6c", 0, 0, 0.2406], ["Se", "18f", 0.0036, 0.6283, 0.7493]], "relaxed_in": "r²SCAN", "starting_structure": "a calculated one from the Materials Project"}, "ground_state": {"method": "r²SCAN", "program": "dft", "energy_above_hull_meV_per_atom": 0, "magnetic_order": "antiferromagnetic", "kind_of_order_is_decided_in_this_method": false}, "notes_on_the_results": {"notes": ["In the calculated order, spins are opposed in 1/3 of the Np–Np pairs at 6.79 Å and in 2/3 at 9.52 Å. The real crystal's pattern can be another.", "It isn't an altermagnet, since a translation takes one spin's atoms to the other's, which makes the two spins' bands the same at every k-point. None of the orders that were searched is one.", "The remaining notes are on the crystal's structure and ground state.", "The magnetic order is undecided, since the states that were compared may fill their orbitals differently.", "The ground state's Fermi level lies about 0.2 eV below a gap of about 0.9 eV, with 2 holes between them for every 30 atoms. DFT can miss strong correlation in the 5f bands of neptunium, so the real states at the Fermi level may be quite different."]}}